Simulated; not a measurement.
{"formula": "MnSn2Te4", "space_group": "C2/m", "property": "band gap", "method": {"name": "HSE06, without phonons or spin–orbit coupling", "program": "dft", "known_error": "In our tests HSE06 left no gap in two magnets that are measured to have one of about 1 eV or more."}, "notes": ["The calculation keeps the crystal's symmetry, so it could miss a gap that needs orbitals or charges to order, or atoms to pair.", "The remaining notes are on the crystal's structure and ground state.", "r²SCAN+rVV10 can give a metal moments that are too large, or that the real one lacks, and can choose the wrong order."], "structure": {"cell": {"a": 15.377, "b": 4.131, "c": 7.333, "beta": 115.52}, "sites": [["Mn", "2a", 0, 0, 0], ["Sn", "4i", 0.2633, 0, 0.2836], ["Te", "4i", 0.1108, 0, 0.4424], ["Te", "4i", 0.3863, 0, 0.0388]], "relaxed_in": "r²SCAN+rVV10", "starting_structure": "a calculated one from the Alexandria database"}, "values": {"band_gap_eV": 0.0}, "ground_state": {"method": "r²SCAN+rVV10", "program": "dft", "energy_above_hull_meV_per_atom": 48, "band_gap_eV": 0.0, "band_gap_with_spin_orbit_eV": 0.0, "magnetic_order": "antiferromagnetic"}, "run_times": {"this_property": ["HSE06 single point with band energies, 2 runs (14 atoms, 48 k-points, bands at 11 k-points, spin-polarised): 62 to 64 s each on 32 vCPUs (AMD EPYC).", "PBEsol+U single point, 2 runs (14 atoms, 12 k-points, spin-polarised): 11 to 12 s each on 4 vCPUs (AMD EPYC).", "PBEsol+U search for the lowest filling of the orbitals (14 atoms, 12 k-points, spin-polarised, light settings): 11 s on 4 vCPUs (AMD EPYC).", "Together these used 69 vCPU-minutes."]}}